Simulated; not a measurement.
{"formula": "Dy2O3", "space_group": "P-3m1", "property": "point defect", "of": {"defect": "Y on Dy's site"}, "method": {"name": "HSE06 supercell at one k-point, with the atoms held where r²SCAN left them after a search in PBEsol, and corrected for its size", "program": "VASP 6.6.1, with our DFT code for the band gap and the permittivities, and pydefect 0.10.1 for the correction", "known_error": "This sort of defect wasn't checked systematically, but donors' levels deeper than 0.1 eV were 0.3 eV from measured ones on average, and anion vacancies' 0.5 eV."}, "notes": ["Charges from +2 to −2 were calculated, in a supercell of 70 atoms whose images lie 9.7 Å apart. There, at one mean-value k-point, away from Γ, VASP relaxed 14 defect structures with PBEsol, and then, with r²SCAN, the best at each charge that the defect held. A relaxation stops, often at its first step in the second functional, once it is predicted to gain under 4 meV more in the first or 8 meV in the second, and that gain is counted. One that runs out of steps may have up to 50 meV left. The size correction (after Kumagai and Oba) uses a static permittivity of 18.4 to 18.8 by axis.", "An electron that might trap itself beside it wasn't sought.", "The remaining notes are on the crystal's structure and ground state.", "Dy is calculated as trivalent, with its 4f electrons held in the core, so their moment and levels are left out. Its PAW file is pslibrary's, regenerated with an added f projector that was set by agreement with VASP.", "The gap in r²SCAN is usually too narrow, but the 4f levels that are left out, above all Pr's and Tb's, can really lie inside a wide gap, and make the real one narrower still."], "caution": "Some of these results are doubtful; see the notes after them.", "values": {"stable_charges": null, "transition_levels": null}, "structure": {"cell": {"a": 3.656, "c": 5.808}, "sites": [["Dy", "2d", "1/3", "2/3", 0.2491], ["O", "1a", 0, 0, 0], ["O", "2d", "1/3", "2/3", 0.6459]], "relaxed_in": "r²SCAN", "starting_structure": "a calculated one from the Open Quantum Materials Database"}, "ground_state": {"method": "r²SCAN", "program": "our DFT code", "energy_above_hull_meV_per_atom": 44, "magnetic_order_without_4f_moments": "none"}, "notes_on_the_results": {"notes": ["VASP then ran HSE06 on four of the defect's structures and on the perfect cell, with the atoms held. Those are the states that were stable in r²SCAN or might become so, and the hybrid hasn't tested any other charge. The valence-band top is the perfect cell's highest level, moved by r²SCAN's step from its k-point to the true top, and the gap of 5.7 eV is HSE06's by our DFT code. The 4f electrons of Dy are held in the core, so any band edge, level or trapping that they would bring is left out.", "Its levels in HSE06 aren't settled, since the study in r²SCAN, with self-interaction taken out, traps a hole on it, and the hybrid binds it less than that study does, and by under 0.6 eV if at all, on a structure from that study.", "Counting from the valence-band top, the study from r²SCAN's energies, in the same gap, has (+2/+1) unsettled at 0.13 eV; (+1/0) at 0.35 eV; (0/−2) unsettled at 5.54 eV. That study's energy at a charge of +1 isn't plain r²SCAN's, whose self-interaction tends to spread a carrier. The trapped hole's energy is taken from its orbital, as calculated in the same structure without that carrier. Not all of that study's levels are settled.", "These further numbers aren't settled. By HSE06's own states, at +2, +1, 0 and −2, the metastable (+1/0) lies 0.04 eV above the valence-band top, (+2/0) lies 0.35 eV above the valence-band top and (0/−2) lies 0.20 eV below the conduction-band bottom.", "The remaining notes are on the crystal's structure and ground state.", "The crystal lies 44 meV per atom above another structure of this formula, one from the Materials Project in space group Ia-3."]}, "run_times": {"this_property": ["Our DFT code, r²SCAN single point (5 atoms, 196 k-points): 5 s on 4 vCPUs (AMD EPYC).", "Our DFT code, HSE06 single point with band energies (5 atoms, 100 k-points, bands at 3 k-points): 19 s on 16 vCPUs (AMD EPYC).", "Our DFT code, r²SCAN single point with band energies (5 atoms, 320 k-points, bands at 4 k-points): 5 s on 4 vCPUs (AMD EPYC).", "Our DFT code, r²SCAN DFPT Γ-point phonons, permittivity and Born charges with their ground state (5 atoms, 196 k-points, 256-point k-mesh for the field's response in a reduced basis, 864-point k-mesh for the sum of the electric susceptibility): 90 s on 4 vCPUs (AMD EPYC).", "pydefect, finite-size charge corrections, 25 runs: 2 to 7 s each on 4 vCPUs, summing to 74 s.", "Its runs, timed or not, include those on the perfect crystal, and the semilocal search for the defect's structures."]}}